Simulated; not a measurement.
{"formula": "Ta3S2", "space_group": "I4/mmm", "property": "one free layer's structure and bands, and the energy to peel it off the crystal", "method": {"name": "r²SCAN+rVV10", "program": "dft", "known_error": "In our tests its exfoliation energies lay within the wide scatter of measurements for three crystals and 35% under the one measurement for a fourth, and of gapless layers only graphene has been compared, whose work function it put 0.3 eV too low."}, "notes": ["The layer's values leave out spin–orbit coupling.", "The shortest contact between the crystal's layers is S–S.", "The layer was relaxed with about 14 Å of vacuum between its images, keeping its symmetry, and wasn't tested for distortions or unstable vibrations. Its cell is converged to about 0.3% by its stress, with any steps made between relaxations in fixed cells.", "The space group and the ground state are the bulk crystal's, as are the sizes of the errors in the later notes, though their warnings about the method hold for the layer too."], "structure": {"free_layer": {"layer_group_in_its_standard_setting": "p4/mmm", "cell": {"a": 3.309, "b": 3.309, "gamma": 90.0}, "columns": ["element", "x", "y", "height_Å"], "atoms": [["Ta", 0.5, 0.5, -1.597], ["Ta", 0.0, 0.0, 0.0], ["Ta", 0.5, 0.5, 1.597], ["S", 0.0, 0.0, -2.657], ["S", 0.0, 0.0, 2.657]], "relaxed_in": "r²SCAN+rVV10"}, "bulk_crystal": {"cell": {"a": 3.309, "c": 15.81}, "sites": [["Ta", "2a", 0, 0, 0], ["Ta", "4e", 0, 0, 0.3977], ["S", "4e", 0, 0, 0.1677]], "relaxed_in": "r²SCAN+rVV10", "starting_structure": "a guess, made by putting other elements into a known structure and scaling its cell"}}, "values": {"exfoliation_energy_meV_per_Å2": 35.6, "exfoliation_energy_meV_per_atom": 78, "layer_band_gap_eV": 0.0, "layer_states_at_fermi_level_per_eV_per_atom": 0.32, "layer_work_function_eV": 3.9, "layer_magnetic_order": "none", "layer_thickness_between_outermost_nuclei_Å": 5.31, "layer_strain_when_freed_percent": 0.0, "layer_spacing_in_the_crystal_Å": 7.9, "shortest_contact_between_layers_Å": 3.5}, "ground_state": {"method": "r²SCAN+rVV10", "program": "dft", "energy_above_hull_meV_per_atom": 140, "magnetic_order": "none"}, "notes_on_the_results": {"notes": ["The remaining notes are on the crystal's structure and ground state.", "The crystal lies 140 meV per atom above another structure of this formula, a measured one (COD 4344349) in space group Aem2.", "Spin–orbit coupling takes the ground state's density of states at the Fermi level from 0.36 to 0.43 per eV per atom."]}, "run_times": {"this_property": ["r²SCAN+rVV10 single point, 5 runs (5 atoms): from 8 s (289 k-points, cell with vacuum) to 28 s (2,601 k-points) on 4 vCPUs (AMD EPYC), summing to 78 s.", "r²SCAN+rVV10 single point (5 atoms, 2,601 k-points): 20 s on 16 vCPUs (AMD EPYC).", "r²SCAN+rVV10 relaxation in a fixed cell, 2 runs (5 atoms, 289 k-points, cell with vacuum): 8 s (4 steps) and 9 s (5 steps) on 16 vCPUs (AMD EPYC).", "r²SCAN+rVV10 single point with band energies (5 atoms, 289 k-points, bands at 126 k-points, cell with vacuum): 7 s on 16 vCPUs (AMD EPYC).", "Together these used 17 vCPU-minutes."]}}